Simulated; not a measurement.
{"formula": "NiAl", "space_group": "Pm-3m", "property": "core-level binding energy in X-ray photoemission", "of": {"line": "Ni 2p3/2"}, "method": {"name": "HSE06 without the valence electrons' spin–orbit coupling, with a core electron lifted to the Fermi level on one atom in a supercell of 32 atoms, and the valence electrons relaxed (ΔSCF)", "program": "dft", "known_error": "In our tests without moments, this calculation in HSE06 put 15 measured lines of elements past Ti too low by 0.4 to 2.8 eV, so only differences between one element's crystals should be set against measurements."}, "notes": ["The energies are the calculation's own, with no measured line to set their scale. In the supercell, the DFT code's search for a lower state of the electrons was off. Satellites, vibrations and surfaces are left out."], "caution": "The crystal's structure or ground state is in some doubt; see the notes after the results.", "structure": {"cell": {"a": 2.863}, "sites": [["Ni", "1a", 0, 0, 0], ["Al", "1b", 0.5, 0.5, 0.5]], "relaxed_in": "r²SCAN", "starting_structure": "a measured one from the Crystallography Open Database"}, "values": {"binding_energy_from_the_fermi_level_eV": 850.78, "counted_from": "the Fermi level"}, "ground_state": {"method": "r²SCAN", "program": "dft", "energy_above_hull_meV_per_atom": 0, "magnetic_order": "none"}, "notes_on_the_results": {"notes": ["The same calculation in plain r²SCAN gives 856.18 eV. Part of that difference is the core's own, and alike in all of the element's crystals.", "The remaining notes are on the crystal's structure and ground state.", "Learned potentials relaxed some other structures of this formula and put them higher, and DFT didn't calculate them, so one may still be lower."]}, "run_times": {"this_property": ["HSE06 single point (2 atoms, 1,024 k-points): 14 s on 16 vCPUs (AMD EPYC).", "HSE06 ΔSCF core-level binding energy from a ground state and a spin-polarised core-hole run (32 atoms, 4×4×4 k-mesh): 7.1 min on 16 vCPUs (AMD EPYC).", "r²SCAN single point (2 atoms, 1,024 k-points): 6 s on 4 vCPUs (AMD EPYC).", "r²SCAN ΔSCF core-level binding energy from a ground state and a spin-polarised core-hole run (32 atoms, 4×4×4 k-mesh): 26 s on 16 vCPUs (AMD EPYC).", "Together these used 2.1 vCPU-hours."]}}